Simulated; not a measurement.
{"formula": "Y2IrAuGa4", "space_group": "Amm2", "property": "optical response and colour of a metal", "method": {"name": "r²SCAN", "program": "dft", "known_error": "In our tests on 21 metals, its reflectance near 633 nm missed the measured one by 4 percentage points in the median, but by 19 to 28 in copper, TiN and AuAl₂, and in an earlier test by 38 in VN."}, "notes": ["The spectrum is that of independent particles, without local fields or spin–orbit coupling. The free electrons' damping isn't calculated, but taken as 0.1 eV. The transitions between bands are smeared by 0.1 eV, and their lifetimes, which would smooth peaks and dips, are left out.", "A reflectance is a flat surface's at normal incidence, and the colour is that of its mirror reflection in daylight. They and ε are means over polarisations. The film is free-standing and has that mean ε, and the sunlight is AM1.5G. The sphere is far smaller than the wavelength, and a value for a range is a mean over photon energy.", "The lowest plasmon is taken as the first energy at which ε₁ rises through zero with an ε₂ under 2, or under 5 if that zero is sharp. The strongest peak of energy loss can lie far higher. Over 8 eV ε₁ often grazes zero, so the plasmon can be many eV wide, and another zero could have counted. Its energy hasn't been tested against measurement."], "values": {"unscreened_plasma_energy_of_free_electrons_eV": 3.92, "least_unscreened_plasma_energy_over_polarisations_eV": 3.07, "polarisation_of_plasmon_and_onset": "along b", "lowest_plasmon_eV": 14.36, "interband_onset_eV": null, "reflectance_percent": {"450 nm": 47, "550 nm": 52, "633 nm": 53, "650 nm": 52}, "permittivity_at_633_nm": {"ε1": 4.0, "ε2": 22}, "interband_ε2": {"0.5 eV": 40, "0.75 eV": 25, "1 eV": 21, "1.25 eV": 21, "1.5 eV": 27, "2 eV": 22, "3 eV": 16, "5 eV": 9.8}, "colour_CIELAB": {"L*": 77, "a*": -1, "b*": 4, "C*": 4}, "sunlight_absorbed_by_an_opaque_piece_percent": 46, "daylight_through_a_10_nm_film_percent": 23, "width_of_hyperbolic_range_eV": 0.0, "absorption_of_a_small_sphere_in_water_um2_per_um3": {"400 to 700 nm": 14, "700 to 1350 nm": 5.5}, "mean_interband_ε2_from_800_to_2500_nm": 25}, "structure": {"cell": {"a": 6.683, "b": 4.364, "c": 10.183}, "sites": [["Y", "2a", 0, 0, 0], ["Y", "2b", 0.5, 0, 0.1703], ["Ir", "2a", 0, 0, 0.2875], ["Au", "2b", 0.5, 0, 0.8799], ["Ga", "4c", 0.1914, 0, 0.7135], ["Ga", "4c", 0.298, 0, 0.4532]], "relaxed_in": "r²SCAN", "starting_structure": "a calculated one from the Open Quantum Materials Database"}, "ground_state": {"method": "r²SCAN", "program": "dft", "energy_above_hull_meV_per_atom": 35, "magnetic_order": "none"}, "notes_on_the_results": {"notes": ["The free electrons' plasma energy is 3.92 eV (3.1 along a, 4.8 along b and 3.7 along c). The plasmon is given for light polarised along b, where the crystal conducts best. That polarisation's ε₁ first rises through zero at 1.48 eV, but with an ε₂ of 16 that is too damped to count as a plasmon. The lowest zero that is sharp, or has little loss, is the plasmon at 14.36 eV.", "Up to 8 eV, the mean ε₂ of the transitions between bands has a local peak of 27 at 1.5 eV. For light polarised along b, the ε₂ of the transitions between bands is already over 1 at 0.3 eV, the lowest energy that is looked at, so no onset is given. A clear window, in which it stays under 1 just above the plasmon, is looked for only where the plasmon lies under 5 eV.", "At 633 nm, depending on the polarisation, it reflects 57% along a, 49% along b and 52% along c, a contrast of 7 points by the unrounded values.", "The absorption of a small sphere of it in water has no strong, clear peak between 0.5 and 5 eV, but rises to 57 μm² per μm³ by 5 eV. The sphere's plasmon needs ε₁ near −3.5 and a small ε₂.", "From 3.01 eV to 4.79 eV, ε₁ is negative for one polarisation and positive for another, and that is the widest of several such stretches. But to count as hyperbolic it has to be larger in size than ε₂ in both, and no such range is 0.05 eV wide. Within that stretch it comes nearest at 3.78 eV, where ε is −3.4 + 13i along a, 3.9 + 12i along b and −4.4 + 14i along c."]}, "run_times": {"this_property": ["r²SCAN single point with independent-particle optics (8 atoms, 480 k-points, 240-point k-mesh for the optics, 115 bands, k·p interpolation between the k-points): 83 s on 4 vCPUs (AMD EPYC)."]}}